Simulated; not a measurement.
{"formula": "Sr5Ga6O14", "space_group": "P2_1/c", "property": "Seebeck coefficient against doping and temperature", "of": {"carriers": "holes"}, "method": {"name": "Boltzmann equation at a constant relaxation time, on r²SCAN's bands with spin–orbit coupling", "program": "The DFT code and BoltzTraP2 26.3.1", "known_error": "In our only tests with gaps over 1 eV in r²SCAN, on three oxides and TiCoSb, whose gaps reach 2.2 eV, it fell short of all 14 measured coefficients, typically by a third. Our checks add no k-points between the lines that a note describes, so a value can occasionally be off by several times what they show, above all where many bands cross near an edge, as in a supercell."}, "notes": ["Each mass is that of one parabolic band with as many holes and the same conductivity or Seebeck coefficient.", "The values without an axis are for grains of all orientations side by side. In so low a symmetry the axes are the conductivity's principal ones, which are found anew at each doping and temperature.", "While one sign of carrier conducts, the coefficient depends on how the relaxation time changes with energy, and not on its length. The second set of values has scattering in proportion to the density of states, which in doped crystals missed measurements by more, nearly always falling short, and sometimes had the wrong sign.", "Doping only moves the Fermi level in the static crystal's bands, which is crude at 10²¹ per cm³. Phonon drag and polarons are left out, and whether the crystal can be so doped or so heated isn't calculated.", "The remaining notes are on the crystal's structure and ground state.", "The measured crystal that matches it was made under high pressure, and may be only metastable at normal pressure.", "The gap in r²SCAN is typically 20 to 30% too narrow, by our tests."], "caution": "Some of these results are doubtful; see the notes after them.", "values": {"net_doping_per_cm3": [1e+18, 1e+19, 1e+20, 1e+21], "seebeck_coefficient_microvolt_per_K": {"300 K": [739, 540, 341, 136], "600 K": [777, 578, 379, 178], "900 K": [813, 614, 416, 218]}, "seebeck_coefficient_with_scattering_by_density_of_states_microvolt_per_K": {"300 K": [739, 541, 342, 143], "600 K": [781, 582, 384, 182], "900 K": [809, 610, 412, 212]}, "seebeck_coefficient_by_axis_microvolt_per_K": {"best conducting": {"300 K": [741, 543, 344, 142], "600 K": [780, 582, 383, 182], "900 K": [815, 616, 418, 220]}, "second": {"300 K": [741, 542, 343, 136], "600 K": [778, 580, 381, 180], "900 K": [818, 620, 421, 224]}, "third": {"300 K": [734, 535, 336, 129], "600 K": [769, 570, 372, 169], "900 K": [803, 604, 406, 207]}}, "conductivity_over_relaxation_time_1e18_per_ohm_m_s": {"300 K": [0.0021, 0.021, 0.21, 1.8], "600 K": [0.0013, 0.013, 0.13, 1.1], "900 K": [0.00089, 0.0088, 0.088, 0.8]}, "conductivity_over_relaxation_time_by_axis_1e18_per_ohm_m_s": {"best conducting": {"300 K": [0.0026, 0.026, 0.26, 2.3], "600 K": [0.0016, 0.016, 0.16, 1.4], "900 K": [0.0011, 0.011, 0.11, 1.0]}, "second": {"300 K": [0.002, 0.02, 0.2, 1.7], "600 K": [0.0012, 0.012, 0.12, 1.1], "900 K": [0.00085, 0.0085, 0.084, 0.77]}, "third": {"300 K": [0.0018, 0.018, 0.18, 1.5], "600 K": [0.001, 0.01, 0.1, 0.89], "900 K": [0.00069, 0.0068, 0.068, 0.61]}}, "fermi_level_below_the_valence_band_top_eV": {"300 K": [-0.18, -0.12, -0.06, 0.01], "600 K": [-0.4, -0.28, -0.16, -0.03], "900 K": [-0.64, -0.46, -0.28, -0.09]}, "conductivity_mass_in_electron_masses": {"300 K": [13, 13, 13, 15], "600 K": [22, 22, 22, 25], "900 K": [32, 32, 32, 35]}, "seebeck_mass_in_electron_masses": {"300 K": [6.7, 6.7, 6.6, 5.3], "600 K": [4.5, 4.5, 4.4, 3.9], "900 K": [4.0, 4.0, 3.9, 3.7]}, "highest_power_factor_over_relaxation_time_1e10_W_per_m_K2_s": {"300 K": 3.9, "600 K": 3.6, "900 K": 3.8}, "doping_at_that_power_factor_per_cm3": {"300 K": 5e+20, "600 K": 8e+20, "900 K": 1e+21}, "seebeck_coefficient_at_that_power_factor_microvolt_per_K": {"300 K": 196, "600 K": 198, "900 K": 218}, "gap_of_these_bands_eV": 3.69}, "structure": {"cell": {"a": 8.156, "b": 8.191, "c": 10.894, "beta": 92.33}, "sites": [["Sr", "2a", 0, 0, 0], ["Sr", "4e", 0.1593, 0.09, 0.469], ["Sr", "4e", 0.4083, 0.7477, 0.0026], ["Ga", "4e", 0.1043, 0.7287, 0.7394], ["Ga", "4e", 0.2688, 0.0862, 0.753], ["Ga", "4e", 0.3867, 0.0598, 0.2122], ["O", "4e", 0.1015, 0.1816, 0.8377], ["O", "4e", 0.1058, 0.7208, 0.9056], ["O", "4e", 0.1633, 0.5774, 0.1618], ["O", "4e", 0.228, 0.5819, 0.6515], ["O", "4e", 0.3369, 0.2381, 0.6387], ["O", "4e", 0.4133, 0.0586, 0.3771], ["O", "4e", 0.4243, 0.0104, 0.8654]], "relaxed_in": "r²SCAN", "starting_structure": "a measured one from the Crystallography Open Database"}, "ground_state": {"method": "r²SCAN", "program": "dft", "energy_above_hull_meV_per_atom": 4, "magnetic_order": "none"}, "notes_on_the_results": {"notes": ["The holes are so heavy that they may hop rather than move in bands, which the calculation assumes.", "The bands have a gap of 3.69 eV, against a gap of 3.70 eV without spin–orbit coupling.", "Within 0.3 eV of their top, the valence bands have maxima at the zone-boundary point k = (0.5, 0, 0) (one valley), at the zone-boundary point k = (0.5, 0.5, 0) (one valley, 0.03 eV lower), at the zone-boundary point k = (0, 0, 0.5) (one valley, 0.06 eV lower), at the zone-boundary point k = (0, 0, 0.5) (one valley, shared by 2 bands, 0.12 eV lower) and further off at other points. Here k is in the reciprocal axes of the conventional cell. Valleys with a barrier of under 15 meV between them count as one. Where two bands cross, the interpolation can make the crossing look like a valley.", "The sums count the calculated bands' states within 1.2 eV of the band edges, with BoltzTraP2's limit on the Fermi function's argument (fd._FD_XMAX) set to 60. For the second set, our script finds the mean squared velocity at each energy in bins of 0.005 meV, on up to eight randomly shifted k-meshes.", "BoltzTraP2 interpolated the bands from 520 k-points that symmetry leaves distinct, and misses further points near the edges by about 1 meV. The crystal's lattice planes lie up to 10.9 Å apart, so each k-point near a band edge was put on a line of 16 across the zone, at right angles to those planes. As a check, the sums were repeated with lines of half as many, and with a Fourier series that is smoother from one line to the next, each time with other random shifts. That changes the given tables of Seebeck coefficients and conductivities by 3% or less, with a coefficient's size taken as at least 86 μV/K and at most 500.", "The highest power factor is sought among the dopings of 10¹⁷ to 10²¹ per cm³ that give the coefficient the carriers' own sign, and leave the Fermi level within 0.5 eV of the gap. At 900 K it is still rising at one of those limits."]}, "run_times": {"this_property": ["r²SCAN+SOC single point with band energies, 3 runs (50 atoms, 18 k-points): from 85 s (bands at 22 k-points) to 3.1 min (bands at 70 k-points) on 16 vCPUs (AMD EPYC), summing to 7.0 min.", "r²SCAN+SOC single point with band energies, 5 runs (50 atoms, 18 k-points, bands at 85 k-points): 3.0 to 14 min each on 16 vCPUs (Intel Xeon), summing to 38 min.", "BoltzTraP2, band interpolation and Boltzmann transport, 3 runs (50 atoms, 39 bands): from 21 s (262 irreducible k-points) to 28 s (520 irreducible k-points) on 4 vCPUs (AMD EPYC), summing to 74 s.", "BoltzTraP2, band interpolation and search for valleys (50 atoms, 39 bands, 101 irreducible k-points): 2 s on 4 vCPUs (AMD EPYC).", "Together these used 12 vCPU-hours."]}}